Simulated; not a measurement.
{"formula": "SrCuAs", "space_group": "P6_3/mmc", "property": "surface energy and band edges", "of": {"face": "(1 0 -1 1)", "terminations": ["Sr, with Cu at 0.28 Å beneath it as cut", "Cu, with As at 1.13 Å beneath it as cut"]}, "method": {"name": "r²SCAN on a slab", "program": "dft"}, "notes": ["Those differ slightly, which adds to the error of any difference between the runs, and can by itself fail a check.", "The cut breaks 17.7 Sr–Cu (3.26 Å), 12.6 Sr–As (3.26 Å) and 5.1 Cu–As (2.45 Å) bonds per nm², for the two new faces together.", "The Sr–Cu pairs were taken for bonds by their distances alone. Here those atoms are at most weakly bonded to each other, so those pairs are better read as contacts.", "The slab's two sides differ, so its energy and stress are their means, and any pair of numbers is in the order of the terminations.", "The slab is bare and stoichiometric. A learned potential (PET-OMat) chose its cut."], "caution": "Some of these results are doubtful; see the notes after them.", "structure": {"cell": {"a": 4.248, "c": 8.566}, "sites": [["Sr", "2a", 0, 0, 0], ["Cu", "2c", "1/3", "2/3", 0.25], ["As", "2d", "1/3", "2/3", 0.75]], "relaxed_in": "r²SCAN", "starting_structure": "a calculated one from the Materials Project", "slab": {"atoms": 42, "thickness_A": 23.7, "surface_cell": {"a": 4.25, "b": 9.56, "gamma": 77.2}}}, "values": {"mean_surface_energy_J_per_m2": null, "ionisation_energy_eV": null, "electron_affinity_eV": null}, "ground_state": {"method": "r²SCAN", "program": "dft", "energy_above_hull_meV_per_atom": 0, "magnetic_order": "none"}, "notes_on_the_results": {"notes": ["As cut, the slab seems to have an electric field inside, from a polar cut or from charge that passes between its sides, and it wasn't relaxed. Another termination of this face needn't have one. Such a field tilts a slab's levels, and makes its energy depend on its thickness. So its figures are unreliable, and none is given as a value.", "The remaining notes are on the crystal's structure and ground state.", "In r²SCAN, a gap as narrow as this crystal's is often half the real one, or less."], "on_the_method": {"known_error": "None applies, since it gives no value."}}, "run_times": {"this_property": ["The learned potential PET-OMat, first guess at the structure, which DFT may not use (6 atoms): 7 s on 4 vCPUs (Intel Xeon).", "The learned potential PET-OMat, screening and relaxations of candidate slabs, 3 runs (at most 128 atoms): from 24 s (1 face) to 3.0 min (13 faces) on 16 vCPUs, summing to 3.9 min.", "r²SCAN relaxation in a fixed cell, 7 runs (cell with vacuum): from 23 s (24 atoms, 45 k-points, 3 steps) to 76 s (84 atoms, 9 k-points, 4 steps) on 16 vCPUs (AMD EPYC), summing to 5.6 min.", "r²SCAN single point, 8 runs: from 23 s (12 atoms, 832 k-points) to 4.1 min (42 atoms, 78 k-points, cell with vacuum) on 16 vCPUs, summing to 9.9 min.", "r²SCAN single point, 5 runs: from 18 s (6 atoms, 210 k-points) to 93 s (6 atoms, 1,560 k-points) on 4 vCPUs (AMD EPYC), summing to 3.5 min.", "r²SCAN single point with band energies, 2 runs (cell with vacuum): 76 s (42 atoms, 21 k-points, bands at 21 k-points) and 3.2 min (84 atoms, 12 k-points, bands at 17 k-points) on 16 vCPUs (AMD EPYC).", "r²SCAN single point with band energies (6 atoms, 196 k-points, bands at 1 k-point): 8 s on 4 vCPUs (AMD EPYC).", "HSE06 single point with band energies, 2 runs (6 atoms, 196 k-points): 26 s (bands at 1 k-point) and 28 s (bands at 3 k-points) on 16 vCPUs (AMD EPYC).", "HSE06 single point, 2 runs (cell with vacuum): 9.0 min (24 atoms, 15 k-points) and 32 min (30 atoms, 8 k-points) on 16 vCPUs (AMD EPYC).", "HSE06 single point (60 atoms, 4 k-points, cell with vacuum): 3.6 h on 32 vCPUs (AMD EPYC).", "r²SCAN single point, 2 runs (104 k-points, cell with vacuum): 1.9 min (24 atoms) and 2.5 min (36 atoms) on 16 vCPUs (AMD EPYC).", "r²SCAN single point (24 atoms, 15 k-points, cell with vacuum): 67 s on 4 vCPUs (AMD EPYC).", "Together these used 135 vCPU-hours.", "These runs were for 4 cuts of its faces together."]}}